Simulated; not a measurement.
{"formula": "Sr2CoGe2O7", "space_group": "P-42_1m", "property": "lattice thermal conductivity", "of": {"temperature_K": 300}, "method": {"name": "the phonons' Boltzmann equation with three-phonon, four-phonon and isotope scattering but none by spins, and wave-like tunnelling between branches, on forces from r²SCAN+U", "program": "The DFT code, phono3py 4.13 and FourPhonon 1.3, with our own scripts for the force constants", "known_error": "In our tests near 300 K, some in PBEsol, crystals that were too anharmonic for this method or had imaginary modes came out at 0.3 to 4 times the measured value."}, "notes": ["The forces are those of the antiferromagnetic state that was calculated, at 0 K. Heat that the spins carry is left out, and so is their scattering of phonons. That scattering would lower the lattice's part, above all where the spins are disordered. In our test at 300 K, MnF₂, MnO and MnTe, and NiO and Fe₂O₃ with a U, came out at 0.7 to 1.4 times their measured conductivities, but Cr₂O₃ at 3.4 times.", "An element's sites are numbered in the order in which the structure lists them.", "Wavevectors q are in the reciprocal axes of the conventional cell.", "The remaining notes are on the crystal's structure and ground state.", "In our tests on oxides, the gap in r²SCAN with a U missed measured ones by 0.5 eV on average, and was about as often too wide as too narrow.", "r²SCAN+U can choose the wrong magnetic order, or give one to a crystal that really has none."], "caution": "Some of these results are doubtful; see the notes after them.", "values": {"conductivity_W_per_m_K": null}, "structure": {"cell": {"a": 8.183, "c": 5.328}, "sites": [["Sr", "4e", 0.1653, 0.6653, 0.4933], ["Co", "2a", 0, 0, 0], ["Ge", "4e", 0.3574, 0.8574, 0.0496], ["O", "2c", 0, 0.5, 0.8181], ["O", "4e", 0.3616, 0.8616, 0.7263], ["O", "8f", 0.0815, 0.1798, 0.7909]], "relaxed_in": "r²SCAN+U (U = 2.3 eV on Co)", "starting_structure": "a measured one from the Crystallography Open Database"}, "ground_state": {"method": "r²SCAN+U", "program": "dft", "energy_above_hull_meV_per_atom": 0, "magnetic_order": "antiferromagnetic"}, "notes_on_the_results": {"notes": ["The conductivity isn't settled, since at 300 K the calculated widths of its phonons are on average 8.1% of their frequencies, and we trust this perturbation theory only up to 8%. The fitted force constants give no imaginary phonon.", "The mesh of phonons is too coarse for it. The solution itself came to 1.12 W/(m K), as a mean over directions. That and the figures below may be far off, and count as no values. In our tests, crystals that were too anharmonic mostly came out at 0.4 to 0.9 times their measured conductivities, but CuI at 4 times. The force constants were fitted to the forces in 58 randomly displaced supercells, with Born charges found by perturbation theory with PBEsol+U, on the crystal as relaxed in that, with a U of 3.32 eV on Co.", "By direction, the solution came to 1.23 W/(m K) in the plane of a and b, and 0.90 along c. These values by direction aren't settled, since the mesh of phonons is too coarse for them.", "The heat capacity is 2.16 MJ/(m³ K). In displacements as large as classical thermal motion's, the cubic forces are 16% of the harmonic ones. The strongest bonds set that figure, which says little of a loosely held atom. Over all the modes, most of which carry little heat, the phonons' widths are on average 8.1% of their frequencies. Four-phonon collisions make 29% of the scattering of those that carry the heat.", "Half of the heat is carried by phonons below 42 cm⁻¹, and nine tenths below 364, in a spectrum that reaches 859 and whose widest gap runs from 559 to 702. Half is carried by free paths of over 10 nm, in modes that hold 0.37% of the heat capacity. Half is carried by phonons that are faster than 2.6 km/s, and half by those that live longer than 3.5 ps. These medians follow whichever modes still carry the heat, so more scattering can raise them.", "By frequency, in steps of 100 cm⁻¹ from zero, the shares of the heat are 71, 10, 5, 6, 0, 1, 0 and 5%, with 1% above 800. By branch, counted from the lowest at each wavevector, the first 6 carry 8, 40, 15, 1, 1 and 2%, and the other 66 together 33%.", "These are the 8 modes with the largest shares of the heat on this mesh of 225 wavevectors, each with its number of equivalent wavevectors, its frequency, speed and lifetime, and their joint share: branch 2 at q = (1/5, 0, 0), ×4, 25 cm⁻¹, 3.0 km/s, 38 ps, 22.0%; branch 2 at q = (1/5, 0, 1/9), ×8, 31 cm⁻¹, 2.8 km/s, 11 ps, 8.5%; branch 3 at q = (0, 0, 1/9), ×2, 38 cm⁻¹, 5.4 km/s, 7.3 ps, 5.3%; branch 3 at q = (1/5, 0, 0), ×4, 42 cm⁻¹, 4.6 km/s, 3.6 ps, 4.8%; branch 2 at q = (1/5, 1/5, 2/9), ×8, 53 cm⁻¹, 2.5 km/s, 6.6 ps, 3.2%; branch 1 at q = (1/5, 0, 1/9), ×8, 30 cm⁻¹, 2.7 km/s, 3.6 ps, 2.7%; branch 2 at q = (1/5, 1/5, 1/9), ×8, 38 cm⁻¹, 2.8 km/s, 3.7 ps, 2.6%; branch 1 at q = (1/5, 1/5, 0), ×4, 29 cm⁻¹, 2.4 km/s, 6.3 ps, 1.8%. The modes nearest Γ also stand for the longer waves that the mesh misses, so their shares, and those of the lowest frequencies, depend on the mesh. The four-phonon rates are sampled at random, so the lifetime and share of a mode that is scattered mostly that way can be far off.", "It would be 29% higher without four-phonon scattering, the same with one isotope of each element, and the same by relaxation times, which treat every collision as resisting the flow. Tunnelling between modes gives 42% of it, or 0.47 W/(m K), which is left out of the shares of the heat above. Our own correction for the longest sound waves, which phono3py's mesh samples poorly, gives 12% of the conductivity. In grains of 100 nm, whose walls scatter every phonon, it is 0.98 W/(m K), or 87% as much. Of the heat in those grains, tunnelling aside, half is carried below 58 cm⁻¹ and nine tenths below 392, and the lowest three branches carry 53%. Tunnelling isn't calculated again for the mean values without four-phonon scattering, with one isotope of each element and in grains, but is held at 0.47 W/(m K).", "By the fitted force constants, the lowest optical mode at Γ is 61 cm⁻¹, moving the atoms mostly perpendicular to c, with 88% of its kinetic energy on Sr; and the lowest mode of the waves that double the cell, at X, is 39 cm⁻¹, with 40% of its kinetic energy on Sr, 34% on O (22% on O3) and 18% on Ge. Under 40 cm⁻¹ the fit can be off by tens of cm⁻¹, and can hide a weak instability.", "At 300 K its phonons are strongly damped. Heat then also shifts their frequencies, which is left out, and can change the value by a third or more.", "A separate calculation of its harmonic spectrum, by frozen waves, found no imaginary mode at its own wavevectors."]}, "run_times": {"this_property": ["Drawing of randomly displaced supercells: 2 s on 4 vCPUs (Intel Xeon).", "r²SCAN+U single point, 62 runs (spin-polarised): from 25 s (72 atoms, 4 k-points) to 5.5 min (120 atoms, 2×2×2 k-mesh) on 16 vCPUs, summing to 59 min.", "PBEsol+U single point, 4 runs (24 atoms, spin-polarised): from 13 s (16 k-points, light settings) to 25 s (24 k-points) on 4 vCPUs (AMD EPYC), summing to 73 s.", "PBEsol+U single point (24 atoms, 175 k-points, spin-polarised): 28 s on 16 vCPUs (AMD EPYC).", "PBEsol+U search for the lowest filling of the orbitals, 2 runs (24 atoms, 8 k-points, spin-polarised, light settings): 13 to 40 s each on 4 vCPUs (AMD EPYC).", "PBEsol+U relaxation (24 atoms, 24 k-points, spin-polarised, 6 steps): 17 s on 16 vCPUs (AMD EPYC).", "PBEsol+U single point with band energies, 2 runs (24 atoms, 175 k-points, spin-polarised): 22 s (bands at 15 k-points) and 32 s (bands at 43 k-points) on 16 vCPUs (AMD EPYC).", "PBEsol+U DFPT permittivity and Born charges with their ground state (24 atoms, 48 k-points, 96-point k-mesh for the field's response in a reduced basis, spin-polarised): 4.7 min on 16 vCPUs (AMD EPYC).", "phono3py and FourPhonon, phonon Boltzmann transport with three-phonon scattering and randomly sampled four-phonon processes, after a fit of force constants to given forces (24 atoms, 225 three-phonon q-points): 3.7 min on 16 vCPUs (Intel Xeon).", "Together these used 18 vCPU-hours."]}}